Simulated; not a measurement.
{"formula": "MgZr4Zn", "space_group": "P4/mmm", "property": "relaxed structure and formation energy", "method": {"name": "r²SCAN", "program": "dft", "known_error": "On alloys and other crystals with few anions or none in our tests, it missed measured formation enthalpies by 0.05 eV per atom and volumes by 1.5% on average. Its competing phases and elements may have used any of our builds. Put on one zero, their energies agreed within 0.13 meV per atom in nine of ten, but about one magnetic run in fifty ended in another state."}, "notes": ["A learned potential took the relaxation's first steps, and DFT finished it. No distortion of lower symmetry was looked for, except any that an order of spins or orbitals brings, so the crystal may be unstable against one.", "The hull is built from a list of measured and predicted phases of these elements, in the same method. Most of those were relaxed by a learned potential and then loosely by DFT, which in a few left the potential's cell as it was.", "In our tests the cohesive energies of 22 transition metals missed by 0.4 eV per atom on average, and a compound carries its elements' errors in proportion.", "The states at the Fermi level are averaged over about 0.1 eV.", "A label such as Zr1 counts that element's sites, in the structure's order.", "The formation energy is relative to hcp Mg, ω-Zr (lower in r²SCAN than its usual form) and hcp Zn.", "Our list of phases has no other structure of this formula, so none was compared."], "structure": {"cell": {"a": 3.213, "c": 12.7}, "sites": [["Mg", "1a", 0, 0, 0], ["Zr", "2g", 0, 0, 0.3586], ["Zr", "2h", 0.5, 0.5, 0.1866], ["Zn", "1d", 0.5, 0.5, 0.5]], "relaxed_in": "r²SCAN", "before_relaxation": {"source": "a calculated one from the Alexandria database", "space_group": "P4/mmm", "cell": {"a": 3.197, "c": 12.85}, "sites": [["Mg", "1a", 0, 0, 0], ["Zr", "2g", 0, 0, 0.3575], ["Zr", "2h", 0.5, 0.5, 0.1852], ["Zn", "1d", 0.5, 0.5, 0.5]]}}, "values": {"formation_energy_eV_per_atom": -0.091, "energy_above_hull_meV_per_atom": 24, "cohesive_energy_eV_per_atom": 4.42, "band_gap_eV": 0.0, "states_at_fermi_level_per_eV_per_atom": 0.98, "unenhanced_sommerfeld_coefficient_mJ_per_K2_per_mol_of_atoms": 2.31, "density_g_per_cm3": 5.76, "volume_Å3_per_atom": 21.86, "magnetic_order": "none", "dimensions_of_bonding": 3, "is_polar": false, "nearest_neighbours_Å": {"Zr–Zn": 2.9, "Zr–Zr": 3.15, "Mg–Mg": 3.21}, "neighbours": {"Mg": "4 Mg at 3.21 Å and 8 Zr at 3.28 Å [cuboctahedron]", "Zr1": "4 Zn at 2.90 Å and 9 Zr (4 at 3.15, 4 at 3.21 and 1 at 3.59 Å)", "Zr2": "8 Zr (4 at 3.15 and 4 at 3.21 Å) and 4 Mg at 3.28 Å [cuboctahedron]", "Zn": "8 Zr at 2.90 Å and 4 Zn at 3.21 Å [distorted cuboctahedron]"}, "lowest_mixture_of_other_formulas": [{"formula": "MgZr", "space_group": "P4/nmm", "share_of_atoms": 0.333, "formation_energy_eV_per_atom": -0.023, "structure_is_from": "OQMD"}, {"formula": "ZrZn", "space_group": "Pm-3m", "share_of_atoms": 0.333, "formation_energy_eV_per_atom": -0.322, "structure_is_from": "the Materials Project"}, {"formula": "Zr", "share_of_atoms": 0.333}], "energy_above_that_mixture_meV_per_atom": 24}, "notes_on_the_results": {"notes": ["No lower state came from starting with parallel or opposed spins."]}, "run_times": {"relaxation_and_ground_state": ["The learned potential PET-MAD, first guess at the structure, which DFT may not use (6 atoms): 14 s on 4 vCPUs (AMD EPYC).", "r²SCAN single point, 16 runs: from 7 s (6 atoms, 256 k-points, light settings) to 29 s (12 atoms, 128 k-points, spin-polarised, light settings) on 4 vCPUs (AMD EPYC), summing to 3.7 min.", "r²SCAN relaxation (6 atoms, 256 k-points, 5 steps): 15 s on 4 vCPUs (AMD EPYC).", "r²SCAN single point with band energies (6 atoms, 324 k-points, bands at 168 k-points): 12 s on 4 vCPUs (AMD EPYC).", "Together these used 18 vCPU-minutes."]}}